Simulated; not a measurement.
{"material": "ZrB₁₂ on Ge(111)", "family": "metallic compounds on silicon and germanium", "design": {"semiconductor": "Ge", "face": "(111)", "contact": "ZrB12"}, "name": "ZrB₁₂ on Ge(111)", "semiconductor": "Ge", "semiconductor_face": "(111)", "contact": "ZrB12", "contact_structure": "relaxed from COD 8100741", "contact_space_group": "Fm-3m", "spin": "none, so any magnetic order is left out", "terminating_element": null, "segregated_element": null, "method": "Periodic cells of alternating semiconductor and contact, each with two interfaces and its own orientation of the contact, which takes the strain. The learned potential PET-MAD chose each cell's endings and arrangement. Our DFT code then relaxed all but the semiconductor's middle in r²SCAN (PAW, 480 eV). A barrier joins r²SCAN's Fermi level to the bulk's HSE06 band edges through the electrostatic potential in that middle, with spin–orbit coupling in the valence edge. It and the interface energy are means of the cell's two interfaces. The interface energy is against the bulk semiconductor and the strained contact, whose strain energy is the learned potential's, at the chemical potentials given, which are in the middle of any range that is left free, and against the pure element for any added atoms. That with no reservoir has each cell at the potentials that favour it least, of those that the two crystals allow. A relaxation has settled once its forces are under 0.12 eV/Å and the next step promises under 0.03 eV, or once they are under 0.35 eV/Å and two steps have gained under 0.03 eV.", "check_against_measurements": {"summary": "This method failed its comparison with measurements on such contacts. Against published barriers of 12 compound contacts on Si and Ge, half of them sputtered nitrides and most with one reading, it was 0.30 eV off (root mean square). The difference between two contacts was 0.36 eV off, which is worse than the 0.26 eV of predicting none, and had the right sign in only 7 of 18 pairs that differ by 0.2 eV or more. Three of the nitrides, including the worst miss, had an amorphous layer at the interface, which the calculation lacks, but it fails without them too. SiGe and interface energies are unchecked. So these values are this method's, and aren't known to be a real contact's.", "properties": {}}, "known_limit": "In the comparison with measurements, six of the seven contacts on Ge whose electron barriers were calculated under 0.35 eV measure 0.49 to 0.60 eV. So a low calculated electron barrier on Ge, or a high one for holes, is probably not a real contact's.", "notes": ["every interface is clean and at 0 K; the search lets the outer 3 to 4 Å of each crystal mix, which for a reactive metal can take up most or all of the contact, as that may be only 11 Å thick", "the search is short and can miss the lowest arrangement, and the barriers have no image lowering or band bending", "the k-mesh is shifted to leave out the zone's centre, so states at a band's very edge aren't sampled; a negative barrier means that the Fermi level lies in the band, and its size is rough", "VASP supplied the band edges' small steps from the k-mesh to the true extrema, and the spin–orbit shift"], "caution": "Some of these results are doubtful; see the notes after them.", "electron_barrier_eV": 0.58, "hole_barrier_eV": 0.07, "hse06_band_gap_eV": 0.65, "interface_energy_J_per_m2": 1.56, "interface_energy_with_no_reservoir_J_per_m2": 1.94, "values_are": "means over the cells", "cells_without_a_result": 0, "barrier_standard_error_eV": 0.15, "barrier_standard_error_is": "from the difference between a cell's two interfaces", "chemical_potentials_against_the_elements_eV": {"Ge": 0.0, "Zr": -1.48, "B": -0.12}, "cells": [{"contact_face": "(111)", "contact_strains_percent": [1.6, 1.6], "area_angstrom2": 97.6, "formula": "B166Ge98Zr17", "electron_barrier_eV": 0.58, "hole_barrier_eV": 0.08, "interface_energy_J_per_m2": 1.58, "rough_electron_barriers_at_the_semiconductors_upper_and_lower_faces_from_the_field_in_its_middle_eV": [0.76, 0.39], "k_mesh": [4, 4, 1], "largest_force_eV_per_angstrom": 0.117, "relaxation_settled": true, "thickest_mixed_layer_angstrom": 1.1, "contact_atoms": 183, "contact_atoms_over_3.6_angstrom_from_the_semiconductors": 124, "structure_from_the_learned_potential": {"lattice_angstrom": [[-2.007, 10.427, 0.0], [-8.027, -6.951, 0.0], [-0.914, -0.582, 38.866]], "species": ["B", "B", "B", "B", "B", "B", "B", "B", "B", "B", "B", "B", "B", "B", "B", "B", "B", "B", "B", "B", "B", "B", "B", "B", "B", "B", "B", "B", "B", "B", "B", "B", "B", "B", "B", "B", "Zr", "Zr", "Zr", "Zr", "B", "B", "B", "B", "B", "B", "B", "B", "B", "B", "B", "Ge", "Ge", "Ge", "Ge", "Ge", "Ge", "Ge", "Zr", "Ge", "Ge", "Ge", "Ge", "Ge", "Ge", "Ge", "Ge", "Ge", "Ge", "Ge", "Ge", "Ge", "Ge", "Ge", "Ge", "Ge", "Ge", "Ge", "Ge", "Ge", "Ge", "Ge", "Ge", "Ge", "Ge", "Ge", "Ge", "Ge", "Ge", "Ge", "Ge", "Ge", "Ge", "Ge", "Ge", "Ge", "Ge", "Ge", "Ge", "Ge", "Ge", "Ge", "Ge", "Ge", "Ge", "Ge", "Ge", "Ge", "Ge", "Ge", "Ge", "Ge", "Ge", "Ge", "Ge", "Ge", "Ge", "Ge", "Ge", "Ge", "Ge", "Ge", "Ge", "Ge", "Ge", "Ge", "Ge", "Ge", "Ge", "Ge", "Ge", "Ge", "Ge", "Ge", "Ge", "Ge", "Ge", "Ge", "Ge", "Ge", "Ge", "Ge", "Ge", "Ge", "Ge", "Ge", "Ge", "Ge", "Ge", "Ge", "B", "B", "B", "B", "B", "B", "B", "B", "B", "B", "B", "Zr", "Zr", "Zr", "Zr", "B", "B", "B", "B", "B", "B", "B", "B", "B", "B", "B", "B", "B", "B", "B", "B", "B", "B", "B", "B", "B", "B", "B", "B", "B", "B", "B", "B", "B", "B", "B", "B", "B", "B", "B", "B", "B", "B", "B", "B", "B", "B", "B", "B", "B", "B", "B", "B", "Zr", "Zr", "Zr", "Zr", "B", "B", "B", "B", "B", "B", "B", "B", "B", "B", "B", "B", "B", "B", "B", "B", "B", "B", "B", "B", "B", "B", "B", "B", "B", "B", "B", "B", "B", "B", "B", "B", "B", "B", "B", "B", "B", "B", "B", "B", "B", "B", "B", "B", "B", "B", "B", "B", "Zr", "Zr", "Zr", "Zr", "B", "B", "B", "B", "B", "B", "B", "B", "B", "B", "B", "B"], "cartesian_positions_angstrom": [[-5.717, 0.57, -15.269], [-4.376, 1.755, -15.266], [-5.384, -1.218, -15.26], [-7.343, 1.125, -15.235], [-2.317, -0.6, -15.222], [-4.692, 3.438, -15.229], [-3.689, -1.783, -15.229], [-2.677, 1.159, -15.222], [-6.373, 4.006, -15.205], [-7.667, 2.877, -15.194], [-5.375, 6.955, -15.214], [-8.699, -0.068, -15.182], [-1.37, 2.266, -15.189], [-3.321, 4.606, -15.188], [-3.671, 6.373, -15.178], [-1.702, 4.032, -15.18], [-6.681, -2.35, -15.181], [-8.372, -1.749, -15.155], [-6.336, -4.108, -15.158], [-6.722, 5.769, -15.165], [-2.707, 9.256, -15.156], [-2.374, 7.487, -15.142], [-9.364, 3.462, -15.096], [-7.693, -5.28, -15.087], [-4.7, 0.795, -13.824], [-4.404, -0.973, -13.808], [-3.028, 0.146, -13.788], [-7.994, 1.885, -13.735], [-5.364, 4.202, -13.721], [-3.98, 5.39, -13.707], [-5.681, 6.015, -13.708], [-8.727, -2.718, -13.681], [-9.352, 0.662, -13.666], [-7.01, -3.35, -13.666], [-9.703, 2.407, -13.65], [-8.464, -4.511, -13.642], [-6.903, -0.483, -13.366], [-4.149, 8.132, -13.317], [-3.129, 2.861, -13.303], [-7.876, 4.485, -13.289], [-5.714, 3.167, -12.374], [-6.986, 1.945, -12.364], [-5.292, 1.479, -12.362], [-2.989, 5.676, -12.329], [-4.207, -3.478, -12.338], [-5.938, -3.021, -12.324], [-4.74, -1.774, -12.322], [-1.424, 4.882, -12.253], [-1.149, 1.679, -12.249], [-2.335, 0.416, -12.257], [-1.385, 6.609, -12.236], [-0.37, -0.248, -11.724], [-4.164, 0.023, -11.203], [-8.213, 0.859, -11.024], [-4.431, 6.404, -10.977], [-1.378, 3.244, -10.938], [-6.066, -4.5, -10.843], [-5.879, 4.386, -10.768], [-7.386, -1.92, -10.709], [-2.055, 10.362, -8.992], [-4.046, -0.002, -8.732], [-4.033, 6.948, -8.631], [-7.987, 0.09, -8.618], [-2.06, 3.413, -8.604], [-5.986, -3.543, -8.533], [-6.05, 3.522, -8.499], [-1.998, 1.066, -7.846], [-2.03, 8.149, -7.847], [-8.073, -2.338, -7.795], [-4.001, -2.289, -7.787], [-5.972, 1.173, -7.776], [-8.154, 4.547, -7.764], [-4.021, 4.657, -7.743], [-8.027, -2.317, -5.325], [-2.007, 8.11, -5.325], [-6.02, 1.158, -5.325], [-8.027, 4.634, -5.325], [-2.007, 1.158, -5.325], [-4.013, 4.634, -5.325], [-4.013, -2.317, -5.325], [-6.02, -1.158, -4.506], [-8.027, 2.317, -4.506], [-4.013, 2.317, -4.506], [-6.02, 5.793, -4.506], [-8.027, -4.634, -4.506], [-2.007, 5.793, -4.506], [-2.007, -1.158, -4.506], [-6.02, -1.158, -2.048], [-8.027, 2.317, -2.048], [-4.013, 2.317, -2.048], [-6.02, 5.793, -2.048], [-8.027, -4.634, -2.048], [-2.007, 5.793, -2.048], [-2.007, -1.158, -2.048], [-4.013, 0.0, -1.229], [-6.02, 3.476, -1.229], [-2.007, 3.476, -1.229], [-4.013, 6.951, -1.229], [-6.02, -3.476, -1.229], [-8.027, 0.0, -1.229], [-2.007, 10.427, -1.229], [-4.013, 0.0, 1.229], [-6.02, 3.476, 1.229], [-2.007, 3.476, 1.229], [-4.013, 6.951, 1.229], [-6.02, -3.476, 1.229], [-8.027, 0.0, 1.229], [0.0, 0.0, 1.229], [-2.007, 1.158, 2.048], [-4.013, 4.634, 2.048], [-8.027, -2.317, 2.048], [-2.007, 8.11, 2.048], [-4.013, -2.317, 2.048], [-6.02, 1.158, 2.048], [-8.027, 4.634, 2.048], [-2.007, 1.158, 4.506], [-4.013, 4.634, 4.506], [-8.027, -2.317, 4.506], [-2.007, 8.11, 4.506], [-4.013, -2.317, 4.506], [-6.02, 1.158, 4.506], [-8.027, 4.634, 4.506], [-8.027, -4.634, 5.325], [-2.007, 5.793, 5.325], [-6.02, -1.158, 5.325], [-8.027, 2.317, 5.325], [-2.007, -1.158, 5.325], [-4.013, 2.317, 5.325], [-6.02, 5.793, 5.325], [-1.987, -1.168, 7.737], [-4.128, 2.369, 7.751], [-7.992, -4.62, 7.782], [-6.039, -1.174, 7.789], [-1.995, 5.812, 7.824], [-7.994, 2.328, 7.833], [-6.05, 5.756, 7.863], [-4.008, 0.029, 8.448], [-2.051, 3.422, 8.511], [-10.035, 3.491, 8.581], [-4.03, 6.947, 8.634], [-7.982, 0.015, 8.688], [-6.02, -3.448, 8.703], [-6.076, 3.477, 8.948], [-3.22, 0.321, 10.712], [-2.589, 2.828, 10.813], [-0.721, 0.044, 10.903], [-3.594, 6.375, 10.958], [-7.439, 0.636, 11.005], [-5.992, -3.397, 11.167], [-6.193, 3.686, 11.664], [-4.912, 5.357, 12.149], [-6.637, 5.715, 12.187], [-0.951, 1.799, 12.238], [-2.206, 7.115, 12.224], [-8.904, 1.305, 12.266], [-5.864, 0.011, 12.282], [-2.524, 8.89, 12.267], [-5.356, -1.666, 12.306], [-7.792, -3.862, 12.322], [-4.109, -0.466, 12.337], [-1.432, 3.522, 12.357], [-3.956, 2.12, 13.235], [-8.999, 4.11, 13.256], [-7.855, -1.324, 13.256], [-5.115, 7.612, 13.271], [-3.968, 5.109, 13.6], [-6.574, 2.643, 13.599], [-2.26, 4.358, 13.622], [-2.475, 6.148, 13.62], [-1.563, 0.935, 13.646], [-1.274, -0.86, 13.648], [-2.998, -0.234, 13.662], [-7.991, 1.594, 13.669], [-6.31, 0.881, 13.681], [-5.253, -4.279, 13.727], [-5.604, -2.521, 13.778], [-6.934, -3.704, 13.782], [-4.28, 4.008, 15.037], [-5.574, 2.885, 15.058], [-7.283, 3.457, 15.092], [-3.279, 6.915, 15.067], [-2.28, 1.724, 15.112], [-2.601, 3.403, 15.105], [-3.61, 8.603, 15.117], [-8.295, 0.536, 15.116], [-7.607, 5.146, 15.155], [-1.254, 4.584, 15.138], [-2.262, 9.797, 15.139], [-5.262, 1.106, 15.132], [-1.558, 6.364, 15.127], [-0.588, 1.141, 15.16], [-4.635, 5.758, 15.15], [-3.64, 0.548, 15.15], [-8.665, 2.298, 15.152], [-6.613, -0.064, 15.175], [-6.25, 6.328, 15.182], [-3.297, -1.198, 15.182], [-6.294, -1.746, 15.21], [-7.313, -4.692, 15.2], [-7.656, -2.935, 15.206], [-4.596, -2.32, 15.216], [-7.301, 0.744, 16.595], [-3.288, 4.214, 16.546], [-6.276, -4.503, 16.628], [-2.241, -1.028, 16.596], [-7.631, 2.5, 16.588], [-3.594, 5.979, 16.576], [-6.627, -2.736, 16.642], [-2.6, 0.747, 16.585], [-5.936, 1.928, 16.563], [-1.915, 5.386, 16.581], [-4.925, -3.328, 16.635], [-0.911, 0.156, 16.606], [-0.931, 2.854, 17.24], [-4.934, -0.604, 17.25], [-1.922, 8.092, 17.246], [-5.936, 4.615, 17.244], [-7.629, -0.204, 17.956], [-3.599, 3.272, 17.927], [-6.614, -5.431, 17.989], [-2.581, -1.954, 17.964], [-7.281, -1.972, 17.984], [-3.256, 1.511, 17.945], [-8.275, 3.242, 17.966], [-4.244, 6.725, 17.95], [-8.973, -1.387, 17.955], [-4.956, 2.107, 17.934], [-7.963, -6.608, 17.974], [-3.937, -3.132, 17.979], [-8.291, 0.576, 19.417], [-4.283, 4.056, 19.38], [-7.288, -4.637, 19.44], [-3.275, -1.158, 19.395], [-7.61, -2.96, 19.433], [-3.596, 0.519, 19.389], [-8.616, 2.253, 19.42], [-4.603, 5.732, 19.387], [-1.286, 4.582, 19.407], [-5.298, 1.106, 19.376], [-2.291, 9.796, 19.428], [-6.302, 6.319, 19.423], [-1.628, 6.351, 19.402], [-5.64, 2.872, 19.402], [-0.623, 1.137, 19.417], [-4.634, -2.342, 19.412], [-6.588, -0.015, 19.385], [-2.579, 3.467, 19.392], [-7.591, 5.202, 19.425], [-3.58, 8.68, 19.427], [-6.248, -1.784, 19.411], [-2.237, 1.696, 19.404], [-7.255, 3.433, 19.416], [-3.24, 6.909, 19.412], [-8.3, -2.174, 20.869], [-4.278, 1.318, 20.823], [-9.296, 3.04, 20.879], [-5.262, 6.521, 20.85], [-8.641, -0.417, 20.856], [-4.603, 3.083, 20.839], [-7.636, -5.633, 20.886], [-3.596, -2.144, 20.843], [-6.944, -0.992, 20.834], [-2.92, 2.485, 20.847], [-7.939, 4.219, 20.869], [-3.917, 7.688, 20.869], [-1.93, -0.036, 21.576], [-5.94, -3.509, 21.578], [-2.933, 5.188, 21.575], [-6.94, 1.723, 21.56], [-8.628, -3.117, 22.24], [-4.595, 0.374, 22.178], [-9.635, 2.104, 22.252], [-5.587, 5.59, 22.215], [-8.297, -4.898, 22.267], [-4.248, -1.384, 22.193], [-9.297, 0.331, 22.219], [-5.241, 3.842, 22.207], [-1.952, 2.664, 22.224], [-5.952, -0.809, 22.173], [-2.95, 7.871, 22.245], [-6.95, 4.422, 22.227]]}, "structure_relaxed_in_r2scan": {"lattice_angstrom": [[-2.007, 10.427, 0.0], [-8.027, -6.951, 0.0], [-0.838, -0.489, 38.913]], "species": ["B", "B", "B", "B", "B", "B", "B", "B", "B", "B", "B", "B", "B", "B", "B", "B", "B", "B", "B", "B", "B", "B", "B", "B", "B", "B", "B", "B", "B", "B", "B", "B", "B", "B", "B", "B", "Zr", "Zr", "Zr", "Zr", "B", "B", "B", "B", "B", "B", "B", "B", "B", "B", "B", "Ge", "Ge", "Ge", "Ge", "Ge", "Ge", "Ge", "Zr", "Ge", "Ge", "Ge", "Ge", "Ge", "Ge", "Ge", "Ge", "Ge", "Ge", "Ge", "Ge", "Ge", "Ge", "Ge", "Ge", "Ge", "Ge", "Ge", "Ge", "Ge", "Ge", "Ge", "Ge", "Ge", "Ge", "Ge", "Ge", "Ge", "Ge", "Ge", "Ge", "Ge", "Ge", "Ge", "Ge", "Ge", "Ge", "Ge", "Ge", "Ge", "Ge", "Ge", "Ge", "Ge", "Ge", "Ge", "Ge", "Ge", "Ge", "Ge", "Ge", "Ge", "Ge", "Ge", "Ge", "Ge", "Ge", "Ge", "Ge", "Ge", "Ge", "Ge", "Ge", "Ge", "Ge", "Ge", "Ge", "Ge", "Ge", "Ge", "Ge", "Ge", "Ge", "Ge", "Ge", "Ge", "Ge", "Ge", "Ge", "Ge", "Ge", "Ge", "Ge", "Ge", "Ge", "Ge", "Ge", "Ge", "Ge", "Ge", "B", "B", "B", "B", "B", "B", "B", "B", "B", "B", "B", "Zr", "Zr", "Zr", "Zr", "B", "B", "B", "B", "B", "B", "B", "B", "B", "B", "B", "B", "B", "B", "B", "B", "B", "B", "B", "B", "B", "B", "B", "B", "B", "B", "B", "B", "B", "B", "B", "B", "B", "B", "B", "B", "B", "B", "B", "B", "B", "B", "B", "B", "B", "B", "B", "B", "Zr", "Zr", "Zr", "Zr", "B", "B", "B", "B", "B", "B", "B", "B", "B", "B", "B", "B", "B", "B", "B", "B", "B", "B", "B", "B", "B", "B", "B", "B", "B", "B", "B", "B", "B", "B", "B", "B", "B", "B", "B", "B", "B", "B", "B", "B", "B", "B", "B", "B", "B", "B", "B", "B", "Zr", "Zr", "Zr", "Zr", "B", "B", "B", "B", "B", "B", "B", "B", "B", "B", "B", "B"], "cartesian_positions_angstrom": [[-5.769, 0.464, -15.28], [-4.436, 1.674, -15.283], [-5.462, -1.333, -15.285], [-7.389, 1.031, -15.239], [-2.365, -0.704, -15.232], [-4.741, 3.367, -15.267], [-3.747, -1.859, -15.227], [-2.75, 1.048, -15.27], [-6.42, 3.933, -15.232], [-7.713, 2.796, -15.194], [-5.42, 6.881, -15.241], [-8.748, -0.166, -15.196], [-1.44, 2.159, -15.206], [-3.359, 4.516, -15.212], [-3.72, 6.285, -15.207], [-1.752, 3.924, -15.239], [-6.763, -2.464, -15.214], [-8.424, -1.853, -15.155], [-6.395, -4.208, -15.213], [-6.772, 5.692, -15.199], [-2.759, 9.159, -15.134], [-2.421, 7.394, -15.129], [-9.408, 3.374, -15.102], [-7.747, -5.37, -15.069], [-4.758, 0.711, -13.838], [-4.511, -1.074, -13.811], [-3.098, 0.023, -13.816], [-8.035, 1.791, -13.738], [-5.409, 4.129, -13.752], [-4.021, 5.302, -13.736], [-5.729, 5.937, -13.743], [-8.81, -2.847, -13.722], [-9.378, 0.537, -13.654], [-7.104, -3.502, -13.722], [-9.747, 2.296, -13.643], [-8.569, -4.623, -13.661], [-6.964, -0.582, -13.406], [-4.176, 8.045, -13.341], [-3.204, 2.756, -13.352], [-7.906, 4.446, -13.31], [-5.745, 3.094, -12.405], [-7.012, 1.838, -12.384], [-5.31, 1.393, -12.358], [-3.052, 5.607, -12.357], [-4.283, -3.552, -12.395], [-6.036, -3.154, -12.368], [-4.88, -1.844, -12.324], [-1.494, 4.75, -12.273], [-1.258, 1.558, -12.286], [-2.42, 0.25, -12.285], [-1.355, 6.473, -12.237], [-0.408, -0.319, -11.74], [-4.23, -0.05, -11.164], [-8.168, 0.708, -11.014], [-4.52, 6.332, -10.981], [-1.386, 3.095, -10.934], [-6.29, -4.531, -10.794], [-5.867, 4.257, -10.759], [-7.482, -2.009, -10.688], [-2.073, 10.366, -8.951], [-4.045, 0.016, -8.709], [-4.065, 6.944, -8.647], [-7.99, 0.098, -8.597], [-2.05, 3.424, -8.607], [-5.989, -3.491, -8.538], [-6.065, 3.535, -8.452], [-1.993, 1.086, -7.828], [-2.046, 8.133, -7.848], [-8.069, -2.313, -7.785], [-3.996, -2.266, -7.77], [-5.974, 1.177, -7.764], [-8.159, 4.588, -7.768], [-4.018, 4.67, -7.743], [-8.027, -2.317, -5.325], [-2.007, 8.11, -5.325], [-6.02, 1.158, -5.325], [-8.027, 4.634, -5.325], [-2.007, 1.158, -5.325], [-4.013, 4.634, -5.325], [-4.013, -2.317, -5.325], [-6.02, -1.158, -4.506], [-8.027, 2.317, -4.506], [-4.013, 2.317, -4.506], [-6.02, 5.793, -4.506], [-8.027, -4.634, -4.506], [-2.007, 5.793, -4.506], [-2.007, -1.158, -4.506], [-6.02, -1.158, -2.048], [-8.027, 2.317, -2.048], [-4.013, 2.317, -2.048], [-6.02, 5.793, -2.048], [-8.027, -4.634, -2.048], [-2.007, 5.793, -2.048], [-2.007, -1.158, -2.048], [-4.013, 0.0, -1.229], [-6.02, 3.476, -1.229], [-2.007, 3.476, -1.229], [-4.013, 6.951, -1.229], [-6.02, -3.476, -1.229], [-8.027, 0.0, -1.229], [-2.007, 10.427, -1.229], [-4.013, 0.0, 1.229], [-6.02, 3.476, 1.229], [-2.007, 3.476, 1.229], [-4.013, 6.951, 1.229], [-6.02, -3.476, 1.229], [-8.027, 0.0, 1.229], [0.0, 0.0, 1.229], [-2.007, 1.158, 2.048], [-4.013, 4.634, 2.048], [-8.027, -2.317, 2.048], [-2.007, 8.11, 2.048], [-4.013, -2.317, 2.048], [-6.02, 1.158, 2.048], [-8.027, 4.634, 2.048], [-2.007, 1.158, 4.506], [-4.013, 4.634, 4.506], [-8.027, -2.317, 4.506], [-2.007, 8.11, 4.506], [-4.013, -2.317, 4.506], [-6.02, 1.158, 4.506], [-8.027, 4.634, 4.506], [-8.027, -4.634, 5.325], [-2.007, 5.793, 5.325], [-6.02, -1.158, 5.325], [-8.027, 2.317, 5.325], [-2.007, -1.158, 5.325], [-4.013, 2.317, 5.325], [-6.02, 5.793, 5.325], [-1.98, -1.149, 7.731], [-4.111, 2.365, 7.756], [-7.964, -4.625, 7.754], [-6.048, -1.18, 7.771], [-1.996, 5.809, 7.817], [-8.011, 2.322, 7.844], [-6.038, 5.775, 7.844], [-4.018, 0.02, 8.408], [-2.011, 3.41, 8.455], [-10.04, 3.51, 8.577], [-4.022, 6.963, 8.606], [-7.983, 0.0, 8.679], [-6.003, -3.448, 8.686], [-6.074, 3.488, 8.906], [-3.302, 0.304, 10.68], [-2.46, 2.717, 10.75], [-0.741, 0.11, 10.908], [-3.605, 6.389, 10.93], [-7.421, 0.609, 10.997], [-5.981, -3.375, 11.136], [-6.194, 3.706, 11.661], [-4.899, 5.354, 12.164], [-6.684, 5.703, 12.205], [-0.919, 1.822, 12.313], [-2.28, 7.171, 12.251], [-8.869, 1.27, 12.291], [-5.853, 0.018, 12.304], [-2.467, 8.96, 12.3], [-5.327, -1.674, 12.315], [-7.785, -3.786, 12.339], [-4.078, -0.457, 12.37], [-1.46, 3.523, 12.384], [-3.829, 2.216, 13.272], [-8.971, 4.147, 13.276], [-7.87, -1.323, 13.304], [-5.089, 7.561, 13.315], [-3.951, 5.12, 13.611], [-6.552, 2.67, 13.592], [-2.263, 4.374, 13.651], [-2.482, 6.183, 13.632], [-1.533, 0.942, 13.686], [-1.239, -0.84, 13.68], [-2.965, -0.213, 13.689], [-7.968, 1.606, 13.69], [-6.281, 0.903, 13.688], [-5.252, -4.269, 13.754], [-5.588, -2.497, 13.792], [-6.932, -3.673, 13.801], [-4.25, 4.031, 15.061], [-5.536, 2.901, 15.043], [-7.254, 3.483, 15.09], [-3.252, 6.936, 15.083], [-2.254, 1.728, 15.157], [-2.575, 3.415, 15.137], [-3.589, 8.622, 15.145], [-8.264, 0.556, 15.121], [-7.587, 5.165, 15.21], [-1.23, 4.6, 15.15], [-2.228, 9.81, 15.156], [-5.235, 1.128, 15.166], [-1.53, 6.378, 15.126], [-0.564, 1.138, 15.199], [-4.613, 5.793, 15.146], [-3.617, 0.567, 15.162], [-8.631, 2.32, 15.188], [-6.595, -0.039, 15.174], [-6.235, 6.356, 15.189], [-3.278, -1.182, 15.208], [-6.284, -1.731, 15.225], [-7.294, -4.681, 15.21], [-7.64, -2.916, 15.23], [-4.583, -2.302, 15.232], [-7.277, 0.782, 16.606], [-3.244, 4.216, 16.577], [-6.319, -4.486, 16.683], [-2.226, -1.034, 16.633], [-7.58, 2.568, 16.614], [-3.589, 5.983, 16.587], [-6.621, -2.711, 16.675], [-2.595, 0.732, 16.617], [-5.908, 1.999, 16.577], [-1.898, 5.417, 16.589], [-4.916, -3.331, 16.661], [-0.877, 0.121, 16.646], [-0.945, 2.916, 17.096], [-4.952, -0.649, 17.177], [-1.916, 8.025, 17.15], [-5.829, 4.707, 17.107], [-7.619, -0.182, 17.95], [-3.53, 3.269, 17.949], [-6.727, -5.383, 18.059], [-2.547, -1.933, 18.018], [-7.281, -1.963, 18.03], [-3.284, 1.492, 17.965], [-8.172, 3.334, 18.018], [-4.212, 6.752, 17.964], [-8.961, -1.369, 17.982], [-4.942, 2.198, 17.965], [-7.902, -6.712, 18.016], [-3.906, -3.128, 17.998], [-8.284, 0.596, 19.406], [-4.312, 4.049, 19.327], [-7.188, -4.602, 19.576], [-3.241, -1.11, 19.443], [-7.545, -2.914, 19.553], [-3.504, 0.588, 19.494], [-8.654, 2.277, 19.38], [-4.612, 5.736, 19.356], [-1.271, 4.6, 19.44], [-5.235, 1.076, 19.306], [-2.298, 9.879, 19.549], [-6.29, 6.322, 19.426], [-1.617, 6.371, 19.425], [-5.613, 2.798, 19.537], [-0.526, 1.244, 19.311], [-4.585, -2.322, 19.426], [-6.565, -0.018, 19.36], [-2.604, 3.512, 19.466], [-7.546, 5.153, 19.389], [-3.571, 8.728, 19.511], [-6.198, -1.756, 19.407], [-2.17, 1.782, 19.31], [-7.239, 3.384, 19.525], [-3.234, 6.929, 19.444], [-8.339, -2.149, 20.924], [-4.386, 1.383, 20.813], [-9.218, 3.032, 20.912], [-5.237, 6.53, 20.845], [-8.613, -0.387, 20.869], [-4.477, 3.163, 20.846], [-7.674, -5.689, 20.895], [-3.56, -2.126, 20.867], [-6.929, -1.019, 20.832], [-2.883, 2.355, 20.82], [-7.934, 4.277, 20.894], [-3.891, 7.688, 20.914], [-1.902, -0.168, 21.764], [-5.858, -3.488, 21.709], [-2.917, 5.296, 21.727], [-6.982, 1.708, 21.735], [-8.673, -3.132, 22.266], [-4.638, 0.407, 22.176], [-9.585, 2.112, 22.288], [-5.558, 5.632, 22.222], [-8.3, -4.934, 22.286], [-4.211, -1.355, 22.218], [-9.263, 0.338, 22.253], [-5.174, 3.894, 22.218], [-1.949, 2.583, 22.223], [-5.944, -0.838, 22.189], [-2.918, 7.886, 22.3], [-6.918, 4.457, 22.24]]}}, {"contact_face": "(111)", "contact_strains_percent": [1.6, 1.6], "area_angstrom2": 97.6, "formula": "B167Ge98Zr17", "electron_barrier_eV": 0.58, "hole_barrier_eV": 0.07, "interface_energy_J_per_m2": 1.54, "rough_electron_barriers_at_the_semiconductors_upper_and_lower_faces_from_the_field_in_its_middle_eV": [0.35, 0.81], "depth_of_the_deepest_atom_whose_bonding_differs_from_the_bulks_angstrom": 4.1, "k_mesh": [4, 4, 1], "largest_force_eV_per_angstrom": 0.111, "relaxation_settled": true, "thickest_mixed_layer_angstrom": 1.2, "contact_atoms": 184, "contact_atoms_over_3.6_angstrom_from_the_semiconductors": 126, "structure_from_the_learned_potential": {"lattice_angstrom": [[-2.007, 10.427, 0.0], [-8.027, -6.951, 0.0], [2.76, 7.517, 39.055]], "species": ["B", "B", "B", "B", "B", "B", "B", "B", "B", "B", "B", "B", "B", "B", "B", "B", "B", "B", "B", "B", "B", "B", "B", "B", "B", "B", "B", "B", "B", "B", "B", "B", "B", "B", "B", "B", "Zr", "Zr", "Zr", "Zr", "B", "B", "B", "B", "B", "B", "B", "B", "B", "B", "B", "B", "Ge", "Ge", "Ge", "Ge", "Ge", "Ge", "Ge", "Ge", "Ge", "Ge", "Ge", "Ge", "Ge", "Ge", "Ge", "Ge", "Ge", "Ge", "Ge", "Ge", "Ge", "Ge", "Ge", "Ge", "Ge", "Ge", "Ge", "Ge", "Ge", "Ge", "Ge", "Ge", "Ge", "Ge", "Ge", "Ge", "Ge", "Ge", "Ge", "Ge", "Ge", "Ge", "Ge", "Ge", "Ge", "Ge", "Ge", "Ge", "Ge", "Ge", "Ge", "Ge", "Ge", "Ge", "Ge", "Ge", "Ge", "Ge", "Ge", "Ge", "Ge", "Ge", "Ge", "Ge", "Ge", "Ge", "Ge", "Ge", "Ge", "Ge", "Ge", "Ge", "Ge", "Ge", "Ge", "Ge", "Ge", "Ge", "Ge", "Ge", "Ge", "Ge", "Ge", "Ge", "Ge", "Ge", "Ge", "Ge", "Ge", "Ge", "Ge", "Zr", "Ge", "Ge", "Ge", "Ge", "Ge", "Ge", "Ge", "B", "B", "B", "B", "B", "B", "B", "B", "B", "B", "B", "Zr", "Zr", "Zr", "Zr", "B", "B", "B", "B", "B", "B", "B", "B", "B", "B", "B", "B", "B", "B", "B", "B", "B", "B", "B", "B", "B", "B", "B", "B", "B", "B", "B", "B", "B", "B", "B", "B", "B", "B", "B", "B", "B", "B", "B", "B", "B", "B", "B", "B", "B", "B", "B", "B", "Zr", "Zr", "Zr", "Zr", "B", "B", "B", "B", "B", "B", "B", "B", "B", "B", "B", "B", "B", "B", "B", "B", "B", "B", "B", "B", "B", "B", "B", "B", "B", "B", "B", "B", "B", "B", "B", "B", "B", "B", "B", "B", "B", "B", "B", "B", "B", "B", "B", "B", "B", "B", "B", "B", "Zr", "Zr", "Zr", "Zr", "B", "B", "B", "B", "B", "B", "B", "B", "B", "B", "B", "B"], "cartesian_positions_angstrom": [[-6.477, 1.133, -15.36], [-1.502, 7.473, -15.361], [-7.48, -1.827, -15.352], [-6.124, -0.642, -15.351], [-1.169, 5.708, -15.348], [-8.17, 1.713, -15.343], [-3.118, 8.05, -15.319], [-4.498, -1.195, -15.319], [-2.476, 4.597, -15.301], [-7.156, -3.51, -15.295], [-8.479, 3.4, -15.292], [-3.487, 1.656, -15.281], [-0.514, 2.287, -15.275], [-4.472, 6.889, -15.287], [-3.141, -0.022, -15.287], [-5.459, -4.075, -15.27], [-5.186, 2.265, -15.292], [-4.165, -2.949, -15.276], [-4.16, 5.204, -15.271], [-1.426, -0.604, -15.261], [-2.14, 2.842, -15.266], [-5.526, 4.038, -15.238], [-0.133, 0.52, -15.238], [-7.14, 4.594, -15.215], [-7.493, 0.89, -13.926], [-8.843, -0.267, -13.924], [-7.148, -0.848, -13.919], [-3.816, -1.942, -13.817], [-3.19, 2.618, -13.798], [-3.492, 4.407, -13.804], [-2.434, -0.777, -13.793], [-4.088, 7.85, -13.804], [-7.879, -5.382, -13.781], [-6.448, -4.256, -13.776], [-8.216, 4.325, -13.764], [-4.896, 3.222, -13.764], [-4.934, 0.479, -13.41], [-8.788, -2.842, -13.407], [-9.766, 2.088, -13.387], [-5.742, 5.909, -13.355], [-6.046, 2.947, -12.486], [-3.339, 7.022, -12.46], [-6.139, -3.184, -12.45], [-4.857, -1.934, -12.449], [-7.247, 1.705, -12.45], [-1.674, 6.486, -12.45], [-6.584, -1.509, -12.439], [-2.285, 0.244, -12.423], [-0.844, 1.283, -12.416], [-2.923, 5.243, -12.412], [-2.444, 2.01, -12.382], [-7.804, 3.358, -12.359], [-7.862, -0.088, -11.336], [-2.722, 3.589, -11.117], [-3.575, -0.717, -11.056], [-7.451, -6.375, -11.026], [-6.231, 4.308, -10.902], [-4.365, 7.586, -10.86], [-6.031, -4.293, -10.78], [-8.001, -0.025, -8.827], [-2.018, 3.486, -8.742], [-3.99, -0.033, -8.71], [-9.977, 3.469, -8.672], [-6.048, 3.506, -8.576], [-4.04, 6.962, -8.538], [-6.014, -3.512, -8.488], [-6.027, 1.123, -7.874], [-1.988, 1.162, -7.858], [-1.947, 8.088, -7.839], [-8.052, -2.291, -7.834], [-3.993, 4.614, -7.781], [-4.02, -2.291, -7.732], [-8.043, 4.61, -7.686], [-8.027, -2.317, -5.325], [-2.007, 8.11, -5.325], [-6.02, 1.158, -5.325], [-8.027, 4.634, -5.325], [-2.007, 1.158, -5.325], [-4.013, 4.634, -5.325], [-4.013, -2.317, -5.325], [-6.02, -1.158, -4.506], [-8.027, 2.317, -4.506], [-4.013, 2.317, -4.506], [-6.02, 5.793, -4.506], [-8.027, -4.634, -4.506], [-2.007, 5.793, -4.506], [-2.007, -1.158, -4.506], [-6.02, -1.158, -2.048], [-8.027, 2.317, -2.048], [-4.013, 2.317, -2.048], [-6.02, 5.793, -2.048], [-8.027, -4.634, -2.048], [-2.007, 5.793, -2.048], [-2.007, -1.158, -2.048], [-4.013, 0.0, -1.229], [-6.02, 3.476, -1.229], [-2.007, 3.476, -1.229], [-4.013, 6.951, -1.229], [-6.02, -3.476, -1.229], [-8.027, 0.0, -1.229], [-2.007, 10.427, -1.229], [-4.013, 0.0, 1.229], [-6.02, 3.476, 1.229], [-2.007, 3.476, 1.229], [-4.013, 6.951, 1.229], [-6.02, -3.476, 1.229], [-8.027, 0.0, 1.229], [0.0, 0.0, 1.229], [-2.007, 1.158, 2.048], [-4.013, 4.634, 2.048], [-8.027, -2.317, 2.048], [-2.007, 8.11, 2.048], [-4.013, -2.317, 2.048], [-6.02, 1.158, 2.048], [-8.027, 4.634, 2.048], [-2.007, 1.158, 4.506], [-4.013, 4.634, 4.506], [-8.027, -2.317, 4.506], [-2.007, 8.11, 4.506], [-4.013, -2.317, 4.506], [-6.02, 1.158, 4.506], [-8.027, 4.634, 4.506], [-8.027, -4.634, 5.325], [-2.007, 5.793, 5.325], [-6.02, -1.158, 5.325], [-8.027, 2.317, 5.325], [-2.007, -1.158, 5.325], [-4.013, 2.317, 5.325], [-6.02, 5.793, 5.325], [-2.031, 5.746, 7.712], [-8.17, 2.373, 7.757], [-6.056, 5.796, 7.801], [-6.005, -1.124, 7.805], [-3.974, 2.266, 7.81], [-1.982, -1.079, 7.811], [-8.073, -4.685, 7.87], [-8.091, 0.029, 8.468], [-3.976, 6.994, 8.525], [-6.056, 3.333, 8.555], [-2.023, 3.502, 8.684], [-6.099, -3.436, 8.669], [-3.996, -0.03, 8.732], [-0.053, 0.03, 9.0], [-6.095, 5.496, 10.609], [-8.03, 0.706, 10.771], [-3.283, 6.606, 10.824], [-6.412, 2.598, 10.938], [-2.457, 4.227, 10.985], [-3.196, -0.166, 11.058], [-6.155, -3.315, 11.189], [-7.956, -6.626, 11.742], [-7.867, 3.522, 12.188], [-6.317, -5.258, 12.217], [-2.995, -1.853, 12.34], [-3.383, 1.418, 12.343], [-4.641, 6.707, 12.357], [-3.629, 3.171, 12.369], [-4.228, -3.063, 12.384], [-5.01, 2.032, 12.349], [-1.065, 5.301, 12.4], [-7.402, -2.092, 12.406], [-7.812, -0.388, 12.412], [-2.064, 7.842, 13.247], [-1.157, 2.963, 13.331], [-5.112, -0.666, 13.354], [-6.026, 4.64, 13.456], [-1.049, 0.078, 13.654], [-7.642, 2.552, 13.669], [-7.462, 0.694, 13.726], [-3.815, 5.952, 13.744], [-2.435, -1.044, 13.726], [-6.004, 1.812, 13.729], [-2.086, 5.326, 13.772], [-2.689, 0.761, 13.747], [-3.449, 4.151, 13.773], [-6.364, -4.517, 13.774], [-5.076, -3.29, 13.845], [-6.793, -2.78, 13.841], [-0.708, 1.107, 15.136], [-8.761, 2.247, 15.099], [-2.348, 9.758, 15.118], [-7.449, -4.701, 15.177], [-3.723, 8.598, 15.179], [-3.408, 6.919, 15.201], [-3.743, 0.516, 15.205], [-8.439, 0.49, 15.215], [-1.711, 6.324, 15.222], [-5.729, 2.834, 15.219], [-6.744, -0.078, 15.22], [-5.362, 1.076, 15.219], [-7.433, 3.437, 15.241], [-2.738, 3.388, 15.249], [-2.405, 1.707, 15.232], [-3.41, -1.24, 15.239], [-1.386, 4.573, 15.268], [-4.429, 3.962, 15.259], [-6.427, -1.768, 15.255], [-7.758, 5.125, 15.265], [-6.394, 6.318, 15.277], [-4.763, 5.755, 15.279], [-4.717, -2.346, 15.284], [-7.795, -2.933, 15.286], [-2.402, 4.364, 16.706], [-6.393, 0.9, 16.666], [-1.354, -0.838, 16.627], [-5.408, -4.318, 16.706], [-4.087, 4.946, 16.704], [-8.097, 1.505, 16.637], [-3.058, -0.248, 16.669], [-7.102, -3.76, 16.691], [-2.735, 6.131, 16.672], [-6.738, 2.654, 16.678], [-1.694, 0.916, 16.658], [-5.759, -2.55, 16.707], [-9.071, 3.996, 17.328], [-5.063, 7.473, 17.329], [-8.093, -1.208, 17.323], [-4.056, 2.261, 17.328], [-1.741, 3.607, 18.061], [-5.739, 0.156, 18.034], [-2.729, 8.841, 18.011], [-6.758, 5.348, 18.056], [-8.07, -3.934, 18.06], [-4.047, -0.437, 18.034], [-9.069, 1.308, 18.014], [-5.063, 4.757, 18.059], [-1.39, 1.848, 18.041], [-5.421, -1.607, 18.057], [-2.396, 7.076, 18.032], [-6.414, 3.59, 18.046], [-2.76, 3.425, 19.517], [-6.771, -0.055, 19.473], [-3.759, 8.638, 19.461], [-7.776, 5.161, 19.507], [-1.397, 4.603, 19.499], [-5.413, 1.129, 19.495], [-2.4, 9.818, 19.478], [-6.414, 6.342, 19.485], [-7.383, -4.708, 19.513], [-3.367, -1.231, 19.472], [-8.385, 0.504, 19.459], [-4.375, 3.984, 19.512], [-0.716, 1.066, 19.496], [-4.728, -2.409, 19.483], [-1.723, 6.281, 19.487], [-5.735, 2.804, 19.496], [-7.721, -2.94, 19.503], [-3.708, 0.537, 19.496], [-8.726, 2.272, 19.484], [-4.714, 5.75, 19.486], [-2.417, 1.656, 19.496], [-6.428, -1.823, 19.513], [-3.423, 6.868, 19.473], [-7.437, 3.391, 19.49], [-0.385, 2.046, 20.957], [-4.391, -1.413, 20.915], [-1.367, 7.281, 20.921], [-5.402, 3.78, 20.949], [-2.075, 2.631, 20.963], [-6.086, -0.815, 20.938], [-3.068, 7.851, 20.907], [-7.094, 4.362, 20.946], [-0.719, 3.814, 20.954], [-4.731, 0.345, 20.947], [-1.726, 9.032, 20.932], [-5.741, 5.54, 20.923], [-7.077, 1.691, 21.655], [-3.05, 5.154, 21.65], [-6.076, -3.533, 21.657], [-2.058, -0.058, 21.651], [-7.766, -5.654, 22.333], [-3.732, -2.173, 22.262], [-8.742, -0.417, 22.29], [-4.759, 3.027, 22.319], [-8.075, 4.174, 22.31], [-4.046, 7.655, 22.259], [-7.055, -0.989, 22.308], [-3.049, 2.441, 22.341], [-9.427, 3.009, 22.311], [-5.411, 6.484, 22.269], [-8.415, -2.184, 22.317], [-4.41, 1.276, 22.323]]}, "structure_relaxed_in_r2scan": {"lattice_angstrom": [[-2.007, 10.427, 0.0], [-8.027, -6.951, 0.0], [2.822, 7.555, 39.102]], "species": ["B", "B", "B", "B", "B", "B", "B", "B", "B", "B", "B", "B", "B", "B", "B", "B", "B", "B", "B", "B", "B", "B", "B", "B", "B", "B", "B", "B", "B", "B", "B", "B", "B", "B", "B", "B", "Zr", "Zr", "Zr", "Zr", "B", "B", "B", "B", "B", "B", "B", "B", "B", "B", "B", "B", "Ge", "Ge", "Ge", "Ge", "Ge", "Ge", "Ge", "Ge", "Ge", "Ge", "Ge", "Ge", "Ge", "Ge", "Ge", "Ge", "Ge", "Ge", "Ge", "Ge", "Ge", "Ge", "Ge", "Ge", "Ge", "Ge", "Ge", "Ge", "Ge", "Ge", "Ge", "Ge", "Ge", "Ge", "Ge", "Ge", "Ge", "Ge", "Ge", "Ge", "Ge", "Ge", "Ge", "Ge", "Ge", "Ge", "Ge", "Ge", "Ge", "Ge", "Ge", "Ge", "Ge", "Ge", "Ge", "Ge", "Ge", "Ge", "Ge", "Ge", "Ge", "Ge", "Ge", "Ge", "Ge", "Ge", "Ge", "Ge", "Ge", "Ge", "Ge", "Ge", "Ge", "Ge", "Ge", "Ge", "Ge", "Ge", "Ge", "Ge", "Ge", "Ge", "Ge", "Ge", "Ge", "Ge", "Ge", "Ge", "Ge", "Ge", "Ge", "Zr", "Ge", "Ge", "Ge", "Ge", "Ge", "Ge", "Ge", "B", "B", "B", "B", "B", "B", "B", "B", "B", "B", "B", "Zr", "Zr", "Zr", "Zr", "B", "B", "B", "B", "B", "B", "B", "B", "B", "B", "B", "B", "B", "B", "B", "B", "B", "B", "B", "B", "B", "B", "B", "B", "B", "B", "B", "B", "B", "B", "B", "B", "B", "B", "B", "B", "B", "B", "B", "B", "B", "B", "B", "B", "B", "B", "B", "B", "Zr", "Zr", "Zr", "Zr", "B", "B", "B", "B", "B", "B", "B", "B", "B", "B", "B", "B", "B", "B", "B", "B", "B", "B", "B", "B", "B", "B", "B", "B", "B", "B", "B", "B", "B", "B", "B", "B", "B", "B", "B", "B", "B", "B", "B", "B", "B", "B", "B", "B", "B", "B", "B", "B", "Zr", "Zr", "Zr", "Zr", "B", "B", "B", "B", "B", "B", "B", "B", "B", "B", "B", "B"], "cartesian_positions_angstrom": [[-6.515, 1.122, -15.384], [-1.55, 7.463, -15.377], [-7.512, -1.852, -15.39], [-6.173, -0.644, -15.366], [-1.197, 5.692, -15.371], [-8.21, 1.686, -15.363], [-3.163, 8.039, -15.351], [-4.549, -1.202, -15.338], [-2.509, 4.578, -15.308], [-7.184, -3.535, -15.327], [-8.525, 3.379, -15.311], [-3.524, 1.647, -15.291], [-0.542, 2.27, -15.298], [-4.518, 6.875, -15.309], [-3.194, -0.034, -15.293], [-5.484, -4.098, -15.303], [-5.219, 2.251, -15.302], [-4.201, -2.959, -15.298], [-4.203, 5.187, -15.286], [-1.47, -0.611, -15.278], [-2.164, 2.825, -15.311], [-5.564, 4.017, -15.294], [-0.171, 0.505, -15.301], [-7.174, 4.572, -15.275], [-7.524, 0.877, -13.948], [-8.894, -0.275, -13.941], [-7.207, -0.878, -13.944], [-3.87, -1.937, -13.831], [-3.176, 2.636, -13.822], [-3.515, 4.418, -13.804], [-2.474, -0.766, -13.804], [-4.15, 7.848, -13.83], [-7.899, -5.43, -13.828], [-6.48, -4.278, -13.816], [-8.226, 4.323, -13.806], [-4.918, 3.236, -13.797], [-4.979, 0.478, -13.438], [-8.828, -2.881, -13.464], [-9.796, 2.13, -13.423], [-5.839, 5.764, -13.437], [-6.05, 2.955, -12.506], [-3.396, 7.029, -12.496], [-6.159, -3.209, -12.499], [-4.92, -1.892, -12.474], [-7.226, 1.656, -12.479], [-1.694, 6.514, -12.457], [-6.662, -1.523, -12.465], [-2.398, 0.269, -12.445], [-0.834, 1.191, -12.463], [-2.934, 5.255, -12.425], [-2.385, 2.071, -12.41], [-7.788, 3.342, -12.433], [-7.892, -0.096, -11.29], [-2.71, 3.615, -11.089], [-3.625, -0.749, -11.032], [-7.409, -6.386, -11.033], [-6.222, 4.23, -10.859], [-4.21, 7.684, -10.805], [-5.94, -4.26, -10.789], [-8.006, -0.03, -8.797], [-2.027, 3.49, -8.71], [-4.0, -0.035, -8.686], [-9.975, 3.48, -8.666], [-6.076, 3.485, -8.524], [-4.018, 6.974, -8.497], [-6.004, -3.505, -8.478], [-6.032, 1.107, -7.852], [-1.993, 1.159, -7.852], [-1.93, 8.107, -7.821], [-8.05, -2.298, -7.827], [-4.008, 4.611, -7.782], [-4.011, -2.292, -7.724], [-8.051, 4.621, -7.68], [-8.027, -2.317, -5.325], [-2.007, 8.11, -5.325], [-6.02, 1.158, -5.325], [-8.027, 4.634, -5.325], [-2.007, 1.158, -5.325], [-4.013, 4.634, -5.325], [-4.013, -2.317, -5.325], [-6.02, -1.158, -4.506], [-8.027, 2.317, -4.506], [-4.013, 2.317, -4.506], [-6.02, 5.793, -4.506], [-8.027, -4.634, -4.506], [-2.007, 5.793, -4.506], [-2.007, -1.158, -4.506], [-6.02, -1.158, -2.048], [-8.027, 2.317, -2.048], [-4.013, 2.317, -2.048], [-6.02, 5.793, -2.048], [-8.027, -4.634, -2.048], [-2.007, 5.793, -2.048], [-2.007, -1.158, -2.048], [-4.013, 0.0, -1.229], [-6.02, 3.476, -1.229], [-2.007, 3.476, -1.229], [-4.013, 6.951, -1.229], [-6.02, -3.476, -1.229], [-8.027, 0.0, -1.229], [-2.007, 10.427, -1.229], [-4.013, 0.0, 1.229], [-6.02, 3.476, 1.229], [-2.007, 3.476, 1.229], [-4.013, 6.951, 1.229], [-6.02, -3.476, 1.229], [-8.027, 0.0, 1.229], [0.0, 0.0, 1.229], [-2.007, 1.158, 2.048], [-4.013, 4.634, 2.048], [-8.027, -2.317, 2.048], [-2.007, 8.11, 2.048], [-4.013, -2.317, 2.048], [-6.02, 1.158, 2.048], [-8.027, 4.634, 2.048], [-2.007, 1.158, 4.506], [-4.013, 4.634, 4.506], [-8.027, -2.317, 4.506], [-2.007, 8.11, 4.506], [-4.013, -2.317, 4.506], [-6.02, 1.158, 4.506], [-8.027, 4.634, 4.506], [-8.027, -4.634, 5.325], [-2.007, 5.793, 5.325], [-6.02, -1.158, 5.325], [-8.027, 2.317, 5.325], [-2.007, -1.158, 5.325], [-4.013, 2.317, 5.325], [-6.02, 5.793, 5.325], [-2.072, 5.743, 7.712], [-8.16, 2.369, 7.769], [-6.09, 5.774, 7.779], [-5.992, -1.15, 7.78], [-3.978, 2.291, 7.803], [-2.009, -1.08, 7.808], [-8.072, -4.668, 7.874], [-8.084, -0.004, 8.397], [-4.008, 7.001, 8.538], [-6.06, 3.331, 8.569], [-2.026, 3.514, 8.689], [-6.083, -3.449, 8.681], [-4.017, -0.014, 8.706], [-0.063, 0.027, 8.973], [-5.986, 5.568, 10.544], [-7.625, 0.517, 10.679], [-3.275, 6.646, 10.82], [-6.42, 2.618, 10.933], [-2.437, 4.267, 10.983], [-3.264, -0.194, 11.046], [-6.154, -3.354, 11.19], [-7.994, -6.624, 11.758], [-7.905, 3.474, 12.221], [-6.333, -5.27, 12.237], [-3.033, -1.858, 12.356], [-3.43, 1.381, 12.359], [-4.625, 6.689, 12.383], [-3.57, 3.167, 12.395], [-4.228, -3.112, 12.398], [-5.019, 2.162, 12.384], [-1.021, 5.268, 12.398], [-7.366, -2.102, 12.434], [-7.799, -0.366, 12.44], [-2.07, 7.906, 13.312], [-1.119, 2.957, 13.357], [-5.093, -0.646, 13.41], [-6.02, 4.658, 13.469], [-1.062, 0.07, 13.667], [-7.646, 2.558, 13.687], [-7.432, 0.71, 13.738], [-3.792, 5.933, 13.76], [-2.44, -1.064, 13.731], [-5.987, 1.845, 13.749], [-2.055, 5.337, 13.776], [-2.716, 0.74, 13.76], [-3.407, 4.141, 13.789], [-6.368, -4.513, 13.779], [-5.058, -3.319, 13.866], [-6.753, -2.759, 13.865], [-0.694, 1.115, 15.145], [-8.748, 2.27, 15.131], [-2.337, 9.76, 15.13], [-7.437, -4.696, 15.192], [-3.716, 8.598, 15.187], [-3.392, 6.922, 15.221], [-3.733, 0.523, 15.236], [-8.428, 0.516, 15.217], [-1.694, 6.341, 15.227], [-5.719, 2.847, 15.246], [-6.739, -0.055, 15.249], [-5.349, 1.085, 15.227], [-7.41, 3.461, 15.244], [-2.72, 3.391, 15.269], [-2.383, 1.708, 15.235], [-3.409, -1.235, 15.239], [-1.374, 4.578, 15.282], [-4.414, 3.969, 15.26], [-6.429, -1.749, 15.287], [-7.736, 5.152, 15.266], [-6.364, 6.325, 15.304], [-4.746, 5.759, 15.299], [-4.721, -2.338, 15.301], [-7.791, -2.935, 15.288], [-2.379, 4.359, 16.736], [-6.348, 0.956, 16.686], [-1.335, -0.838, 16.643], [-5.386, -4.295, 16.733], [-4.066, 4.939, 16.726], [-8.077, 1.514, 16.654], [-3.036, -0.266, 16.686], [-7.093, -3.738, 16.713], [-2.703, 6.134, 16.695], [-6.745, 2.696, 16.706], [-1.672, 0.921, 16.67], [-5.76, -2.52, 16.741], [-9.081, 3.969, 17.188], [-5.014, 7.472, 17.221], [-8.124, -1.201, 17.205], [-4.027, 2.268, 17.198], [-1.74, 3.597, 18.103], [-5.676, 0.208, 18.055], [-2.714, 8.846, 18.038], [-6.732, 5.361, 18.083], [-8.054, -3.902, 18.095], [-4.024, -0.463, 18.055], [-9.055, 1.335, 18.035], [-5.045, 4.736, 18.089], [-1.348, 1.855, 18.047], [-5.456, -1.563, 18.087], [-2.363, 7.086, 18.044], [-6.416, 3.607, 18.076], [-2.739, 3.477, 19.572], [-6.751, -0.078, 19.428], [-3.736, 8.68, 19.5], [-7.748, 5.179, 19.525], [-1.354, 4.622, 19.513], [-5.424, 1.133, 19.555], [-2.37, 9.837, 19.498], [-6.389, 6.363, 19.495], [-7.358, -4.694, 19.528], [-3.344, -1.176, 19.523], [-8.366, 0.499, 19.443], [-4.362, 4.026, 19.568], [-0.702, 1.09, 19.513], [-4.677, -2.376, 19.46], [-1.716, 6.3, 19.513], [-5.72, 2.824, 19.52], [-7.682, -2.93, 19.558], [-3.711, 0.584, 19.462], [-8.693, 2.276, 19.526], [-4.708, 5.787, 19.47], [-2.415, 1.713, 19.458], [-6.367, -1.824, 19.593], [-3.414, 6.906, 19.462], [-7.414, 3.409, 19.524], [-0.359, 2.072, 20.969], [-4.414, -1.42, 20.924], [-1.333, 7.312, 20.929], [-5.403, 3.786, 20.974], [-2.046, 2.639, 20.969], [-6.068, -0.716, 20.945], [-3.042, 7.86, 20.916], [-7.071, 4.401, 20.964], [-0.703, 3.837, 20.98], [-4.65, 0.35, 20.948], [-1.708, 9.054, 20.956], [-5.697, 5.552, 20.923], [-7.093, 1.733, 21.81], [-2.991, 5.179, 21.79], [-6.092, -3.535, 21.79], [-2.009, -0.024, 21.802], [-7.735, -5.625, 22.349], [-3.74, -2.174, 22.274], [-8.733, -0.388, 22.313], [-4.748, 3.018, 22.338], [-8.047, 4.21, 22.33], [-4.029, 7.681, 22.272], [-7.036, -0.928, 22.328], [-3.022, 2.476, 22.348], [-9.403, 3.03, 22.335], [-5.381, 6.487, 22.272], [-8.39, -2.16, 22.332], [-4.343, 1.273, 22.324]]}}], "notes_on_the_results": {"notes": ["at hole barriers under 0.02 eV the Fermi level is inside r²SCAN's own valence band, whose holes may hold the barrier up", "the search could add or remove atoms at the chemical potentials given, as if from a reservoir, and the interface energy includes what that gained; had the two crystals been their only source, with pure elements left over, the same cells would give 1.94 J/m², or less if those elements reacted in turn"]}, "run_times": ["structure search with the learned potential PET-MAD, 2 runs (281 to 282 atoms): 1,575 to 2,187 s each on 16 vCPUs (AMD EPYC).", "r²SCAN relaxation in our DFT code, 2 runs (281 to 282 atoms): 904 to 1,437 s each on 16 vCPUs (AMD EPYC, Intel Xeon).", "r²SCAN single point in our DFT code (281 atoms): 749 s on 60 vCPUs (Intel Xeon).", "r²SCAN single point in our DFT code (282 atoms): 386 s on 60 vCPUs (Intel Xeon)."]}